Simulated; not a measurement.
{"formula": "YOF", "space_group": "R-3m", "property": "a dopant's or impurity's charge states, levels and formation energy", "of": {"defect": "H on F's site"}, "series": ["Guests on F's site in YOF (R-3m)", "H on F's site in different crystals"], "results": {"r²SCAN": {"method": {"name": "r²SCAN supercell at one k-point, searched from several starting structures in PBEsol, corrected for its size, and set against HSE06's band edges, with the energies of the states that are stable or nearly so from a larger supercell of 132 atoms", "program": "VASP 6.6.1 for the supercells and the alignment of the band edges, and our DFT code for the host's permittivities, gap in HSE06 and competing phases, with our own scripts for the search, the relaxations and the size correction", "known_error": "As it's run here, against 16 measured levels of s and p elements on a site (12 in Si or Ge), this method was 0.09 eV off on average, or 7% of the gap (34% at worst), where guessing mid-gap is 31% off. That passed our mark. It gave no value for 2 more. The tests of the method as it's run here weren't blind: the calculation, and our rules for which values count, were refined after results on those cases had been seen, though nothing was fitted to them. Formation energies were checked only for 8 interstitial 3d metals in Si, and were 0.43 eV (16%) from measured ones on average, and mostly too low.", "formation_energies": "They are VASP's, all lowered by 0.04 eV, which is our DFT code's difference from it on single points at a charge of 0, each with its own elements. That is because VASP's PAW files here are lighter."}, "values": {"host_band_gap_in_HSE06_eV": 6.64, "stable_charges": [2, 0, -1, -2], "transition_levels": [{"charges": "+2/0", "above_valence_band_eV": 3.04, "below_conduction_band_eV": 3.6}, {"charges": "0/-1", "above_valence_band_eV": 6.09, "below_conduction_band_eV": 0.55}, {"charges": "-1/-2", "above_valence_band_eV": 6.28, "below_conduction_band_eV": 0.36}], "formation_energy_with_fermi_level_at_valence_band_top_eV": {"+2": -5.99, "0": 0.1, "-1": 6.19, "-2": 12.47}, "formation_energy_with_fermi_level_in_mid_gap_eV": 0.1, "growth_for_these_energies": {"favours_the_defect": "most", "chemical_potentials_from_elements_at_0_K_eV": {"H": -0.75, "F": -5.88}, "in_equilibrium_with": ["solid YHO from OQMD"]}, "unpaired_electrons": {"+2": 0, "0": 0, "-1": 1, "-2": 0}}, "bader_charges": {"method": "Bader's partition of r²SCAN's density in our DFT code, on VASP's structures and spins, in units of e. They are usually much smaller than formal charges.", "doubt": "For this defect, or for many in silicon, our DFT code warned of the partition, or left some electrons in basins without a nucleus. So all these charges may be far off.", "by_the_cell's_charge": {"+2": {"guest": 0.57, "atom_that_it_replaces": -0.85, "nearest_neighbours": [{"element": "O", "count": 1, "mean_charge": -1.33, "in_the_perfect_crystal": -1.44}]}, "0": {"guest": -0.71, "atom_that_it_replaces": -0.85, "nearest_neighbours": [{"element": "Y", "count": 4, "mean_charge": 2.26, "in_the_perfect_crystal": 2.29}, {"element": "O", "count": 3, "mean_charge": -1.44, "in_the_perfect_crystal": -1.44}, {"element": "F", "count": 3, "mean_charge": -0.86, "in_the_perfect_crystal": -0.85}]}, "−1": {"guest": -0.85, "atom_that_it_replaces": -0.85, "nearest_neighbours": [{"element": "Y", "count": 4, "mean_charge": 2.19, "in_the_perfect_crystal": 2.29}, {"element": "O", "count": 3, "mean_charge": -1.47, "in_the_perfect_crystal": -1.44}, {"element": "F", "count": 3, "mean_charge": -0.86, "in_the_perfect_crystal": -0.85}]}, "−2": {"guest": -0.75, "atom_that_it_replaces": -0.85, "nearest_neighbours": [{"element": "Y", "count": 4, "mean_charge": 2.12, "in_the_perfect_crystal": 2.29}, {"element": "O", "count": 3, "mean_charge": -1.46, "in_the_perfect_crystal": -1.44}, {"element": "F", "count": 3, "mean_charge": -0.87, "in_the_perfect_crystal": -0.85}]}}}, "second_code": {"method": "Our DFT code repeated the stable states in r²SCAN as single points on VASP's structures and spins, with its own PAW files and its own energies of the elements. It then searched each for a lower electronic state, with the spin free and the atoms held. The structures, the band edges, any change in a larger supercell and any hydrogen-like estimate are taken from the first calculation, so those aren't checked.", "levels_above_valence_band": {"(+2/0)": {"VASP_eV": 3.04, "dft_eV": 3.08, "difference_as_percent_of_the_gap": 0.6}, "(0/−1)": {"VASP_eV": 6.09, "dft_eV": 6.08, "difference_as_percent_of_the_gap": -0.2}, "(−1/−2)": {"VASP_eV": 6.28, "dft_eV": 6.26, "difference_as_percent_of_the_gap": -0.3}}, "formation_energy_from_the_elements_in_mid_gap": {"VASP_eV": 5.27, "dft_eV": 5.23, "difference_as_percent": -0.7}, "search_by_charge": {"+2": "It found no state more than 0.05 eV lower.", "0": "It found no state more than 0.05 eV lower.", "−1": "It found no state more than 0.05 eV lower.", "−2": "It found no state more than 0.05 eV lower."}}, "g0w0": {"method": "Our DFT code ran G₀W₀ from r²SCAN, without spin–orbit coupling, on the host's own cell, with a k-mesh of 8×8×4, and on the defect's closed shells, with the supercell's 66 sites and one k-point. A closed shell's quasiparticle gives the level with the atoms held, and our own code corrects that for the cell's size, taking its charge as a point. VASP's energy of the relaxation that follows is added where an electron leaves, and subtracted where one arrives. A level that takes several electrons at once is the mean of its steps. These levels weren't converged in the cell's size or checked against measurements, and a d or f level can depend strongly on the functional from which G₀W₀ starts.", "host's_gap_eV": 7.62, "levels": {"(−1/−2)": {"r²SCAN's_level_as_percent_of_HSE06's_gap": 95, "G₀W₀'s_level_above_its_valence_band_eV": 6.92, "as_percent_of_its_gap": 91, "steps": [{"from_charge": -2, "to_charge": -1, "G₀W₀'s_level_with_the_atoms_held_eV": 5.88, "r²SCAN's_relaxation_energy_eV": 0.95, "change_in_a_larger_supercell_eV": 0.09}]}}}}, "HSE06": {"method": {"name": "HSE06 supercell at one k-point, with the atoms relaxed from where r²SCAN left them after a search in PBEsol, and corrected for its size, with r²SCAN's changes of energy in a larger supercell of 132 atoms", "program": "Our DFT code, after the semilocal runs in VASP 6.6.1, with our own scripts for the search, the relaxations and the size correction", "known_error": "As it's run here, against 18 measured levels of s and p elements on a site (13 in Si or Ge), this method was 0.08 eV off on average, or 9% of the gap (36% at worst), and mostly too high, where guessing mid-gap is 32% off. That passed our mark. The tests of the method as it's run here weren't blind: the calculation, and our rules for which values count, were refined after results on those cases had been seen, though nothing was fitted to them."}, "values": {"host_band_gap_eV": 6.64, "stable_charges": [2, 0, -1, -2], "transition_levels": [{"charges": "+2/0", "above_valence_band_eV": 3.22, "below_conduction_band_eV": 3.42}, {"charges": "0/-1", "above_valence_band_eV": 6.16, "below_conduction_band_eV": 0.48}, {"charges": "-1/-2", "above_valence_band_eV": 6.3, "below_conduction_band_eV": 0.34}], "capture_of_a_carrier": {"charge_before": -1, "captures": "hole", "zero_phonon_line_eV": 6.16, "relaxation_energy_eV": 1.21, "mean_phonon_energy_meV": 63, "huang_rhys_factor": 19.1, "classical_barrier_to_nonradiative_capture_eV": 5.08, "emission_peak_if_radiative_eV": 4.95, "emission_width_at_300_K_eV": 0.71}}}, "DD-RSH-CAM": {"method": {"name": "DD-RSH-CAM supercell at one k-point, with the atoms relaxed from where r²SCAN left them after a search in PBEsol, and corrected for its size, with r²SCAN's changes of energy in a larger supercell of 132 atoms", "program": "Our DFT code, after the semilocal runs in VASP 6.6.1, with our own scripts for the search, the relaxations and the size correction", "known_error": "As it's run here, against 16 measured levels of s and p elements on a site (13 in Si or Ge), this method was 0.10 eV off on average, or 10% of the gap (42% at worst), and mostly too high, where guessing mid-gap is 31% off. That passed our mark. It gave no value for 2 more. The tests of the method as it's run here weren't blind: the calculation, and our rules for which values count, were refined after results on those cases had been seen, though nothing was fitted to them."}, "values": {"host_band_gap_eV": 8.52, "stable_charges": [2, 0, -1, -2], "transition_levels": [{"charges": "+2/0", "above_valence_band_eV": 4.5, "below_conduction_band_eV": 4.02}, {"charges": "0/-1", "above_valence_band_eV": 7.45, "below_conduction_band_eV": 1.07}, {"charges": "-1/-2", "above_valence_band_eV": 7.61, "below_conduction_band_eV": 0.91}], "capture_of_a_carrier": {"charge_before": -1, "captures": "hole", "zero_phonon_line_eV": 7.45, "relaxation_energy_eV": 1.33, "mean_phonon_energy_meV": 66, "huang_rhys_factor": 20.2, "classical_barrier_to_nonradiative_capture_eV": 7.08, "emission_peak_if_radiative_eV": 6.12, "emission_width_at_300_K_eV": 0.75}}}}, "formation_energy_from_the_elements_in_mid_gap": {"about": "The guest comes from its element at 0 K, and any atom that it replaces returns to its own, so no compound limits their chemical potentials. The Fermi level is in the middle of HSE06's gap, and each method has its own lowest charge there. The elements have r²SCAN's structures and magnetic orders in each method, but for weak moments and moves worth under 0.05 eV, and any change that r²SCAN found in a larger supercell is added in each. Unless it's noted otherwise, the r²SCAN and rev-vdW-DF2 values are VASP's, shifted by our DFT code's difference from it on single points in r²SCAN. The HSE06 value comes from the same code and supercells as its levels, with no dispersion forces. The rev-vdW-DF2 value comes from single points in VASP on r²SCAN's structures and spins, at each charge within 0.5 eV of the lowest in r²SCAN. HSE06's and rev-vdW-DF2's formation energies haven't been checked against measurements.", "r²SCAN": {"program": "VASP, shifted towards our DFT code", "charge": 0, "energy_eV": 5.23}, "HSE06": {"program": "our DFT code", "charge": 0, "energy_eV": 5.04, "by_charge_with_fermi_level_at_valence_band_top_eV": {"+2": -1.41, "0": 5.04, "−1": 11.2, "−2": 17.5}}, "rev-vdW-DF2": {"program": "VASP, shifted towards our DFT code", "charge": 0, "energy_eV": 5.03}, "agreement": {"on_the_sign": "they agree", "spread_eV": 0.2, "spread_as_percent_of_the_mean_size": 4}}, "explaining_quantities": {"about": "These are for the first supercell, and the charges that came out stable, except those whose energy is only an estimate. Each functional relaxes from the last one's structure, and stops once it's predicted to gain under 8 meV more (16 in r²SCAN, after its first step), so distances may be a few hundredths of an Å off its own minimum, or still the last one's. One k-point can split bonds that should be equal, by as much as 6% for a soft centre in a narrow gap, and so a splitting of that size doesn't show a real distortion. A guest's move off its site may be false too. Orbitals are Kohn–Sham ones at the supercell's one k-point, which misses the band edges, and count from that functional's own valence-band top with no correction for the cell's charge, so they aren't transition levels. The nearest atoms needn't all be bonded.", "host_band_edges_on_r²SCAN's_structure_with_the_mean_potentials_aligned": {"r²SCAN": {"valence_band_top_eV": 0.0, "conduction_band_bottom_eV": 5.5}, "HSE06": {"valence_band_top_eV": -0.74, "conduction_band_bottom_eV": 5.89}}, "host_static_permittivity_in_r²SCAN_principal_values": [11.8, 12.6, 12.6], "r²SCAN": {"moments_and_shares": "within VASP's atomic spheres", "nearest_atoms_of_the_replaced_atom_Å": {"Y": [2.42, 2.43, 2.43, 2.43], "F": [2.58, 2.58, 2.58], "O": [2.72, 2.72, 2.72]}, "by_charge": {"+2": {"nearest_atoms_Å": {"O": [0.97, 3.06], "F": [2.22, 2.33, 2.34, 2.4, 2.72], "Y": [2.51, 2.53, 2.63]}, "guest_off_its_site_Å": 1.99, "largest_move_of_a_host_atom_Å": 0.62, "the_cell's_moment_μB": 0, "highest_filled_orbital": {"eV": -0.07, "percent_on_the_guest": 0}, "lowest_empty_orbital": {"eV": 5.46, "percent_on_the_guest": 0}}, "0": {"no_atom_moved_in_this_functional": true, "nearest_atoms_Å": {"Y": [2.38, 2.38, 2.39, 2.49], "F": [2.58, 2.59, 2.59], "O": [2.66, 2.67, 2.67]}, "guest_off_its_site_Å": 0.07, "largest_move_of_a_host_atom_Å": 0.04, "the_cell's_moment_μB": 0, "highest_filled_orbital": {"eV": 0.38, "percent_on_the_guest": 26}, "lowest_empty_orbital": {"eV": 5.54, "percent_on_the_guest": 0}}, "-1": {"nearest_atoms_Å": {"Y": [2.33, 2.33, 2.34, 2.44], "F": [2.56, 2.57, 2.57], "O": [2.76, 2.76, 2.77]}, "guest_off_its_site_Å": 0.04, "largest_move_of_a_host_atom_Å": 0.11, "the_cell's_moment_μB": 1, "moment_on_the_guest_μB": 0.0, "highest_filled_orbital": {"eV": 4.48, "percent_on_the_guest": 0}, "lowest_empty_orbital": {"eV": 5.35, "percent_on_the_guest": 0}}, "-2": {"nearest_atoms_Å": {"Y": [2.31, 2.31, 2.31, 2.43], "F": [2.54, 2.55, 2.56], "O": [2.78, 2.79, 2.79]}, "guest_off_its_site_Å": 0.03, "largest_move_of_a_host_atom_Å": 0.16, "the_cell's_moment_μB": 0, "highest_filled_orbital": {"eV": 4.54, "percent_on_the_guest": 0}, "lowest_empty_orbital": {"eV": 5.7, "percent_on_the_guest": 0}}}}, "HSE06": {"moments_and_shares": "Hirshfeld's and Voronoi's, in our DFT code", "nearest_atoms_of_the_replaced_atom_Å": {"Y": [2.43, 2.43, 2.43, 2.43], "F": [2.59, 2.59, 2.59], "O": [2.72, 2.72, 2.72]}, "by_charge": {"+2": {"nearest_atoms_Å": {"O": [0.97, 3.08], "F": [2.24, 2.32, 2.35, 2.39, 2.73], "Y": [2.51, 2.53, 2.63]}, "guest_off_its_site_Å": 2.0, "largest_move_of_a_host_atom_Å": 0.62, "the_cell's_moment_μB": 0, "highest_filled_orbital": {"eV": -0.07, "percent_on_the_guest": 0}, "lowest_empty_orbital": {"eV": 6.61, "percent_on_the_guest": 1}}, "0": {"no_atom_moved_in_this_functional": true, "nearest_atoms_Å": {"Y": [2.39, 2.39, 2.39, 2.5], "F": [2.58, 2.59, 2.59], "O": [2.67, 2.67, 2.67]}, "guest_off_its_site_Å": 0.07, "largest_move_of_a_host_atom_Å": 0.04, "the_cell's_moment_μB": 0, "highest_filled_orbital": {"eV": 0.54, "percent_on_the_guest": 50}, "lowest_empty_orbital": {"eV": 6.66, "percent_on_the_guest": 2}}, "-1": {"nearest_atoms_Å": {"Y": [2.34, 2.34, 2.34, 2.48], "F": [2.57, 2.57, 2.58], "O": [2.74, 2.74, 2.75]}, "guest_off_its_site_Å": 0.05, "largest_move_of_a_host_atom_Å": 0.1, "the_cell's_moment_μB": 1, "moment_on_the_guest_μB": 0.02, "highest_filled_orbital": {"eV": 5.14, "percent_on_the_guest": 9}, "lowest_empty_orbital": {"eV": 6.51, "percent_on_the_guest": 5}}, "-2": {"nearest_atoms_Å": {"Y": [2.3, 2.3, 2.32, 2.48], "F": [2.56, 2.56, 2.58], "O": [2.75, 2.77, 2.78]}, "guest_off_its_site_Å": 0.05, "largest_move_of_a_host_atom_Å": 0.15, "the_cell's_moment_μB": 0, "highest_filled_orbital": {"eV": 5.15, "percent_on_the_guest": 7}, "lowest_empty_orbital": {"eV": 6.8, "percent_on_the_guest": 0}}}}, "DD-RSH-CAM": {"moments_and_shares": "Hirshfeld's and Voronoi's, in our DFT code", "nearest_atoms_of_the_replaced_atom_Å": {"Y": [2.43, 2.43, 2.43, 2.43], "F": [2.59, 2.59, 2.59], "O": [2.72, 2.72, 2.72]}, "by_charge": {"+2": {"nearest_atoms_Å": {"O": [0.95, 3.09], "F": [2.24, 2.32, 2.36, 2.39, 2.73], "Y": [2.51, 2.53, 2.63]}, "guest_off_its_site_Å": 2.01, "largest_move_of_a_host_atom_Å": 0.62, "the_cell's_moment_μB": 0, "highest_filled_orbital": {"eV": -0.08, "percent_on_the_guest": 0}, "lowest_empty_orbital": {"eV": 8.48, "percent_on_the_guest": 1}}, "0": {"nearest_atoms_Å": {"Y": [2.4, 2.41, 2.41, 2.5], "F": [2.58, 2.59, 2.59], "O": [2.67, 2.68, 2.68]}, "guest_off_its_site_Å": 0.06, "largest_move_of_a_host_atom_Å": 0.04, "the_cell's_moment_μB": 0, "highest_filled_orbital": {"eV": 0.91, "percent_on_the_guest": 58}, "lowest_empty_orbital": {"eV": 8.56, "percent_on_the_guest": 2}}, "-1": {"nearest_atoms_Å": {"Y": [2.35, 2.35, 2.35, 2.48], "F": [2.57, 2.57, 2.58], "O": [2.76, 2.76, 2.76]}, "guest_off_its_site_Å": 0.04, "largest_move_of_a_host_atom_Å": 0.1, "the_cell's_moment_μB": 1, "moment_on_the_guest_μB": 0.02, "highest_filled_orbital": {"eV": 5.8, "percent_on_the_guest": 10}, "lowest_empty_orbital": {"eV": 8.37, "percent_on_the_guest": 5}}, "-2": {"nearest_atoms_Å": {"Y": [2.31, 2.31, 2.31, 2.48], "F": [2.56, 2.57, 2.57], "O": [2.78, 2.78, 2.79]}, "guest_off_its_site_Å": 0.04, "largest_move_of_a_host_atom_Å": 0.16, "the_cell's_moment_μB": 0, "highest_filled_orbital": {"eV": 5.81, "percent_on_the_guest": 8}, "lowest_empty_orbital": {"eV": 8.72, "percent_on_the_guest": 0}}}}}, "structure": {"host": {"relaxed_in": "r²SCAN", "relaxed_by": "our DFT code", "cell": {"a": 3.796, "c": 18.899}, "sites": [["Y", "6c", 0, 0, 0.2415], ["O", "6c", 0, 0, 0.1213], ["F", "6c", 0, 0, 0.3695]], "starting_structure": "a measured one from the Crystallography Open Database"}, "defect_in_r²SCAN": {"supercell_vectors_Å": [[7.592, -6.575, 0.0], [-7.592, -2.192, 6.3], [-1.898, -7.671, -6.3]], "the_16_nearest_atoms_from_the_guest_by_charge_Å": {"+2": [["O", -0.04, 0.01, 0.97], ["F", -0.12, -1.86, -1.21], ["F", 2.08, -1.05, -0.04], ["F", -1.73, 0.94, -1.25], ["F", 0.1, 2.4, -0.09], ["Y", 0.26, -2.28, 1.03], ["Y", -1.86, 1.41, 1.0], ["Y", 2.12, 1.26, 0.93], ["F", 2.02, 1.19, -1.39], ["O", 0.16, 0.14, -3.05], ["Y", -1.75, -0.96, -2.6], ["Y", 2.04, -0.97, -2.45], ["Y", 0.18, 2.32, -2.49], ["O", 0.2, -1.99, 3.23], ["O", -1.64, 1.21, 3.22], ["O", -3.57, 0.08, 1.48]], "0": [["Y", 0.01, 2.18, 0.97], ["Y", -1.88, -1.09, 0.98], ["Y", 1.89, -1.09, 0.98], ["Y", 0.0, 0.0, -2.49], ["F", -1.87, -1.08, -1.42], ["F", 0.0, 2.16, -1.42], ["F", 1.87, -1.08, -1.42], ["O", -1.89, 1.09, 1.53], ["O", 0.0, -2.19, 1.53], ["O", 1.9, 1.1, 1.53], ["O", -1.9, 1.1, -3.05], ["O", 1.9, 1.1, -3.05], ["O", 0.01, -2.2, -3.05], ["F", -3.79, 0.0, -0.07], ["F", -1.9, -3.29, -0.07], ["F", 1.9, -3.29, -0.07]], "-1": [["Y", 1.81, -1.04, 1.04], ["Y", 0.0, 2.09, 1.04], ["Y", -1.81, -1.05, 1.04], ["Y", 0.0, 0.0, -2.44], ["F", 1.86, -1.08, -1.39], ["F", -1.87, -1.08, -1.39], ["F", 0.0, 2.16, -1.39], ["O", 1.98, 1.14, 1.54], ["O", -1.99, 1.14, 1.54], ["O", -0.01, -2.29, 1.54], ["O", 1.89, 1.1, -3.01], ["O", -1.9, 1.09, -3.01], ["O", 0.0, -2.2, -3.02], ["F", 1.89, -3.29, -0.05], ["F", 1.9, 3.29, -0.05], ["F", 3.8, -0.01, -0.05]], "-2": [["Y", -1.77, -1.02, 1.08], ["Y", 0.0, 2.04, 1.07], ["Y", 1.78, -1.02, 1.07], ["Y", 0.0, 0.0, -2.43], ["F", -1.86, -1.06, -1.37], ["F", 1.86, -1.08, -1.38], ["F", 0.0, 2.16, -1.37], ["O", -2.02, 1.17, 1.52], ["O", 2.03, 1.17, 1.52], ["O", 0.0, -2.34, 1.52], ["O", -1.89, 1.1, -2.99], ["O", 1.89, 1.1, -3.0], ["O", 0.01, -2.19, -3.0], ["F", 1.91, -3.29, -0.06], ["F", -1.9, 3.3, -0.05], ["F", -3.81, -0.01, -0.05]]}}}, "notes": {"on all the methods": ["Charges from +2 to −2 were calculated, in a supercell of 66 atoms whose images lie 10.0 Å apart. There, at one mean-value k-point, away from Γ, VASP relaxed 67 defect structures with PBEsol, and then, with r²SCAN, the best at each charge that the defect held. A relaxation stops, often at its first step in the second functional, once it is predicted to gain under 4 meV more in the first or 8 meV in the second (16 after its first step), and that gain is counted. One that runs out of steps may have up to 50 meV left. The size correction (after Kumagai and Oba) uses a static permittivity of 11.8 to 12.6 by axis. Of the structures in PBEsol, 40 began from random distortions, at charges of +2, 0, −1 and −2. Where PBEsol left other forms near the best there, the lowest few were relaxed in r²SCAN too. Last, four in PBEsol began from the best structure of a nearby charge. That stage found no clearly lower state that is counted.", "At a charge of +2 it has moved so far that it is really an interstitial beside a vacancy.", "An electron that might trap itself beside it wasn't sought.", "Only the nearest neighbours are listed, so longer bonds may be left out.", "Every value leaves out spin–orbit coupling, which in r²SCAN hardly changes the host's gap.", "The host was relaxed with its symmetry kept. On a coarser k-mesh that both codes took, VASP's gap with the supercell's PAW files differs from our DFT code's in HSE06 by −0.002 eV (+0.0%), and in DD-RSH-CAM by +0.013 eV (+0.2%).", "DD-RSH-CAM's share of exact exchange comes from the electronic permittivity in r²SCAN, and wasn't made self-consistent. Fitted to the screening in the random-phase approximation on r²SCAN's bands, its inverse range is 1.47 Å⁻¹.", "The search can still miss a lower structure. In 91 settled defects of a random sample, twelve further random starting structures at each charge that they held lowered the least energy at some Fermi level by over 0.1 eV in 11, in r²SCAN's first supercell. The median of those falls was 0.4 eV (17% of the gap), and the largest 1.9 eV. Counting unstable charges too, 27 of 424 states fell by over 0.1 eV. This record's values include no such further random structures.", "To scale any error here, 0.1 eV is 1.5% of this crystal's gap in HSE06. The tests and other runs of ours that the methods' notes cite mostly used earlier builds of the programs."], "on r²SCAN": ["Aligned by the mean electrostatic potential, HSE06's valence-band top lies 0.74 eV below r²SCAN's, and its conduction-band bottom 0.39 eV above r²SCAN's, whose gap is 5.50 eV with the supercell's settings. Unless it is said below, a deep level stays put while those edges move, so its depth changes by that edge's shift.", "With r²SCAN, VASP also relaxed the states that are stable or nearly so in a larger supercell, of 132 atoms whose images lie 12.8 Å apart, and corrected them likewise. That changed their energies by 0.00 eV at +2, −0.03 eV at +1, +0.01 eV at 0, +0.04 eV at −1 and +0.12 eV at −2. The results include those changes, while the structures and the relaxation that follows a capture are the first cell's. Any other charge takes the change of the nearest one that was repeated. Counting from the valence-band top, the first cell alone gave (+2/0) at 3.04 eV; (0/−1) at 6.06 eV; (−1/−2) at 6.20 eV.", "The level (+2/0) takes more than one electron at once (negative U), and there the charge +1 lies 1.31 eV higher with its hole self-trapped (and its self-interaction taken out).", "At a charge of 0, it has 4 Y at 2.38 to 2.49 Å, 3 F at 2.58 Å and 3 O at 2.67 Å, where F had 4 Y at 2.43 Å, 3 F at 2.58 Å and 3 O at 2.72 Å. At a charge of −1, with one unpaired electron and 64% of the atoms' spin on six Y, it has 4 Y at 2.33 to 2.44 Å, 3 F at 2.56 Å and 3 O at 2.76 Å, where F had 4 Y at 2.43 Å, 3 F at 2.58 Å and 3 O at 2.72 Å. At a charge of +2, it has 1 O at 0.97 Å, 2 F at 2.22 to 2.34 Å and 2 Y at 2.52 Å, where F had 4 Y at 2.43 Å, 3 F at 2.58 Å and 3 O at 2.72 Å (of which 2 Y are now 3.28 to 4.40 Å away, 2 O are now 3.86 to 3.90 Å away and 1 F is now 4.12 Å away), and lies 2.0 Å off the site. At a charge of −2, it has 4 Y at 2.31 to 2.43 Å, 3 F at 2.55 Å and 3 O at 2.79 Å, where F had 4 Y at 2.43 Å, 3 F at 2.58 Å and 3 O at 2.72 Å.", "Of that relaxation, 0.43 eV is the correction for the cell's size, mostly for the ions' polarisation beyond it. The motion and its forces are only those within the cell. By the forces that set off that motion, the phonons' mean energy is 62 meV, and so the Huang–Rhys factor is 20. That makes the band 0.66 eV wide at half its height in the cold, and 0.72 eV at 300 K. The two states' parabolas cross 4.6 eV up, which is the classical barrier to capture without light. Any error in HSE06's gap passes into these energies. Stiff modes rule the phonons' mean energy, so the Huang–Rhys factor is a lower bound. The hole is taken from its band's edge, though by this method it first traps itself in this crystal, by 0.97 eV, which would lower the zero-phonon line by as much. In our tests of an earlier version of this method in GaN, emission peaks were 0.15 to 0.9 eV too low, or 4 to 26% of its gap.", "With the Fermi level at the valence-band top, the formation energy is −1.64 eV at a charge of +1. By these runs that charge is never stable.", "F₂, H₂ and O₂ are taken as no richer than at 1000 K and 1 bar, and all else is at 0 K. With the Fermi level less than 2.99 eV above the valence-band top, or less than 0.45 eV below the conduction-band bottom, its energy is below zero, so it would form until it had pushed the Fermi level back.", "The level (−1/−2) lies inside r²SCAN's own conduction band, and would leave the gap if it moved with that edge to HSE06's. By this method, the last electron at a charge of −1 and −2 is bound hardly more deeply, if at all, than one that traps itself in the perfect crystal, which gains perhaps 0.66 eV with its self-interaction avoided. So it may belong or pass to the host, and those charges may not be stable. The charge −1 is stable by only 0.10 eV, which is within this method's error, so it may not be stable at all. HSE06 often makes so wide a gap too narrow, by a few tenths of an eV or, in the widest, by over 2 eV, so levels may lie further from one edge or both than is given, and one just inside the true gap may be missed. The edges' error also passes into the formation energies of charged states, and of those with a shallow or localised carrier.", "The chemical potentials rest on energies at 0 K in r²SCAN, by our DFT code, of the elements, the host and any competing phases, each relaxed within its symmetry and searched for lower magnetic states in small cells. Those phases were picked from lists of known and predicted crystals by earlier calculations and learned potentials' estimates, so one may have been missed. Unmeasured cells that seem to be only the host with a little of the guest weren't counted.", "The formation energy depends only on the difference between the two chemical potentials, and other pairs may give the same.", "The potentials depend on a compound of which our lists have no measured structure. If it isn't really so stable, the defect would usually cost less."], "on HSE06": ["Our DFT code then relaxed the perfect cell and six of the defect's structures in HSE06, on the same lattice. The perfect cell's atoms moved by up to 0.01 Å, which gained 0.02 eV, and the defect's structures were given the same moves beforehand. The valence-band top and the gap of 6.64 eV are HSE06's by our DFT code for the crystal's own cell, whose atoms were relaxed likewise, but on a k-mesh and with its symmetry kept. That hardly changed the gap.", "At each structure's end our DFT code searched for a lower electronic state, with the net spin free. The atoms were held in that search, so it can miss a state that is lower only once they have moved. For the states that count it found none more than 0.03 eV lower.", "With r²SCAN, VASP also relaxed the states that are stable or nearly so in a larger supercell, of 132 atoms whose images lie 12.8 Å apart, and corrected them likewise. That changed their energies by 0.00 eV at +2, −0.03 eV at +1, +0.01 eV at 0, +0.04 eV at −1 and +0.12 eV at −2. HSE06 wasn't run in that cell, and its energies at those charges are given the same changes. Any other charge takes the change of the nearest one that was repeated.", "As the Fermi level rises through the gap, the defect's charge goes from +2 to 0, then −1, then −2. (+2/0) lies 3.22 eV above the valence-band top and 3.42 eV below the conduction-band bottom. It takes more than one electron at once (negative U), and there the charge +1 lies 1.90 eV higher. (0/−1) lies 6.16 eV above the valence-band top and 0.48 eV below the conduction-band bottom. (−1/−2) lies 6.30 eV above the valence-band top and 0.34 eV below the conduction-band bottom.", "At a charge of 0, it has 4 Y at 2.39 to 2.50 Å, 3 F at 2.59 Å and 3 O at 2.67 Å, where F had 4 Y at 2.43 Å, 3 F at 2.59 Å and 3 O at 2.72 Å. At a charge of −1, with one unpaired electron and 66% of the atoms' spin on six Y, it has 4 Y at 2.34 to 2.48 Å, 3 F at 2.57 Å and 3 O at 2.74 Å, where F had 4 Y at 2.43 Å, 3 F at 2.59 Å and 3 O at 2.72 Å. At a charge of +2, it has 1 O at 0.97 Å, 2 F at 2.24 to 2.35 Å and 2 Y at 2.52 Å, where F had 4 Y at 2.43 Å, 3 F at 2.59 Å and 3 O at 2.72 Å (of which 2 Y are now 3.29 to 4.41 Å away, 2 O are now 3.86 to 3.90 Å away and 1 F is now 4.12 Å away), and lies 2.0 Å off the site. At a charge of −2, it has 4 Y at 2.30 to 2.48 Å, 3 F at 2.57 Å and 3 O at 2.77 Å, where F had 4 Y at 2.43 Å, 3 F at 2.59 Å and 3 O at 2.72 Å.", "The defect's own relaxation in HSE06 gained 0.01 eV at +2, 0.01 eV at +1, 0.00 eV at 0, 0.01 eV at −1 and 0.01 eV at −2.", "At a charge of −1 the defect can capture a hole from the valence-band top, which frees 6.16 eV. The atoms then move, by 2.0 amu^½ Å in mass-weighted distance, and give 1.21 eV to phonons, so the emission peaks at 4.95 eV. Of that relaxation, 0.43 eV is the correction for the cell's size, mostly for the ions' polarisation beyond it. The motion and its forces are only those within the cell. By the forces that set off that motion, the phonons' mean energy is 63 meV, and so the Huang–Rhys factor is 19. That makes the band 0.65 eV wide at half its height in the cold, and 0.71 eV at 300 K. The two states' parabolas cross 5.1 eV up, which is the classical barrier to capture without light. Any error in HSE06's gap passes into these energies. Stiff modes rule the phonons' mean energy, so the Huang–Rhys factor is a lower bound. This hybrid's light, as it's calculated here, wasn't checked against measurement.", "The charge −1 is stable by only 0.07 eV, which is within this method's error, so it may not be stable at all. In the study in r²SCAN, the last electron at a charge of −1 and −2 is bound hardly more deeply, if at all, than one that traps itself in the perfect crystal, which gains perhaps 0.66 eV with its self-interaction avoided. So it may belong or pass to the host, and those charges may not be stable. HSE06 often makes so wide a gap too narrow, by a few tenths of an eV or, in the widest, by over 2 eV, so levels may lie further from one edge or both than is given, and one just inside the true gap may be missed."], "on DD-RSH-CAM": ["Our DFT code then relaxed the perfect cell and six of the defect's structures in DD-RSH-CAM, on the same lattice. The perfect cell's atoms moved by up to 0.01 Å, which gained 0.02 eV, and the defect's structures were given the same moves beforehand. The valence-band top and the gap of 8.52 eV are DD-RSH-CAM's by our DFT code for the crystal's own cell, whose atoms were relaxed likewise, but on a k-mesh and with its symmetry kept. That hardly changed the gap. DD-RSH-CAM's share of exact exchange falls from 100% at short range to 31% at long range, which is the inverse of the crystal's electronic permittivity, and is half way between at 0.3 Å.", "At each structure's end our DFT code searched for a lower electronic state, with the net spin free. The atoms were held in that search, so it can miss a state that is lower only once they have moved. For the states that count it found none more than 0.03 eV lower.", "With r²SCAN, VASP also relaxed the states that are stable or nearly so in a larger supercell, of 132 atoms whose images lie 12.8 Å apart, and corrected them likewise. That changed their energies by 0.00 eV at +2, −0.03 eV at +1, +0.01 eV at 0, +0.04 eV at −1 and +0.12 eV at −2. DD-RSH-CAM wasn't run in that cell, and its energies at those charges are given the same changes. Any other charge takes the change of the nearest one that was repeated.", "As the Fermi level rises through the gap, the defect's charge goes from +2 to 0, then −1, then −2. (+2/0) lies 4.50 eV above the valence-band top and 4.02 eV below the conduction-band bottom. It takes more than one electron at once (negative U), and there the charge +1 lies 2.09 eV higher. (0/−1) lies 7.45 eV above the valence-band top and 1.07 eV below the conduction-band bottom. (−1/−2) lies 7.61 eV above the valence-band top and 0.91 eV below the conduction-band bottom.", "That puts (+2/0) 3.59 eV, (0/−1) 0.55 eV and (−1/−2) 0.36 eV below HSE06's conduction-band bottom.", "At a charge of 0, it has 4 Y at 2.40 to 2.50 Å, 3 F at 2.59 Å and 3 O at 2.67 Å, where F had 4 Y at 2.43 Å, 3 F at 2.59 Å and 3 O at 2.72 Å. At a charge of −1, with one unpaired electron and 66% of the atoms' spin on six Y, it has 4 Y at 2.35 to 2.48 Å, 3 F at 2.57 Å and 3 O at 2.76 Å, where F had 4 Y at 2.43 Å, 3 F at 2.59 Å and 3 O at 2.72 Å. At a charge of +2, it has 1 O at 0.95 Å, 2 F at 2.24 to 2.36 Å and 2 Y at 2.52 Å, where F had 4 Y at 2.43 Å, 3 F at 2.59 Å and 3 O at 2.72 Å (of which 2 Y are now 3.30 to 4.41 Å away, 2 O are now 3.87 to 3.91 Å away and 1 F is now 4.13 Å away), and lies 2.0 Å off the site. At a charge of −2, it has 4 Y at 2.31 to 2.48 Å, 3 F at 2.57 Å and 3 O at 2.78 Å, where F had 4 Y at 2.43 Å, 3 F at 2.59 Å and 3 O at 2.72 Å.", "The defect's own relaxation in DD-RSH-CAM gained 0.03 eV at +2, 0.03 eV at +1, 0.00 eV at 0, 0.02 eV at −1 and 0.02 eV at −2.", "At a charge of −1 the defect can capture a hole from the valence-band top, which frees 7.45 eV. The atoms then move, by 2.2 amu^½ Å in mass-weighted distance, and give 1.33 eV to phonons, so the emission peaks at 6.12 eV. Of that relaxation, 0.44 eV is the correction for the cell's size, mostly for the ions' polarisation beyond it. The motion and its forces are only those within the cell. By the forces that set off that motion, the phonons' mean energy is 66 meV, and so the Huang–Rhys factor is 20. That makes the band 0.69 eV wide at half its height in the cold, and 0.75 eV at 300 K. The two states' parabolas cross 7.1 eV up, which is the classical barrier to capture without light. Any error in DD-RSH-CAM's gap passes into these energies. Stiff modes rule the phonons' mean energy, so the Huang–Rhys factor is a lower bound. This hybrid's light, as it's calculated here, wasn't checked against measurement.", "The charge −1 is stable by only 0.08 eV, which is within this method's error, so it may not be stable at all. In the study in r²SCAN, the last electron at a charge of −1 and −2 is bound hardly more deeply, if at all, than one that traps itself in the perfect crystal, which gains perhaps 0.66 eV with its self-interaction avoided. So it may belong or pass to the host, and those charges may not be stable. In our tests on oxides of Zn, Cd or main-group metals, DD-RSH-CAM's gap was usually wider than the measured one, in nine of them by 0.7 eV on average. So this gap may be too wide, and levels may lie nearer one edge or both than is given."]}, "run_times": ["HSE06 single point, with a search for lower states, in our DFT code, 2 runs (66 atoms): 91 to 251 s each on 8 vCPUs (AMD EPYC).", "HSE06 relaxation, with a search for lower states, in our DFT code, 7 runs (66 atoms): 174 to 660 s each on 8 vCPUs (AMD EPYC, Intel Xeon).", "HSE06 band edges of the host in our DFT code (6 atoms): 12 s on 16 vCPUs (AMD EPYC).", "HSE06 relaxation of the host's own cell in our DFT code (6 atoms): 43 s on 8 vCPUs (AMD EPYC).", "HSE06 band edges of the host in our DFT code (6 atoms): 22 s on 8 vCPUs (AMD EPYC).", "DD-RSH-CAM single point, with a search for lower states, in our DFT code, 2 runs (66 atoms): 193 to 415 s each on 8 vCPUs (AMD EPYC).", "DD-RSH-CAM relaxation, with a search for lower states, in our DFT code, 7 runs (66 atoms): 368 to 2,300 s each on 8 vCPUs (AMD EPYC, Intel Xeon).", "DD-RSH-CAM band edges of the host in our DFT code (6 atoms): 27 s on 16 vCPUs (AMD EPYC).", "DD-RSH-CAM relaxation of the host's own cell in our DFT code (6 atoms): 59 s on 8 vCPUs (AMD EPYC).", "DD-RSH-CAM band edges of the host in our DFT code (6 atoms): 104 s on 8 vCPUs (Intel Xeon).", "HSE06 single point of a reference in our DFT code, 2 runs (2 atoms): 5 s each on 8 vCPUs (AMD EPYC).", "r²SCAN single point, with a search for lower states, in our DFT code, 5 runs (66 atoms): 30 to 82 s each on 8 vCPUs (AMD EPYC).", "r²SCAN single point of a reference in our DFT code, 2 runs (2 atoms): 5 to 7 s each on 8 vCPUs (AMD EPYC, Intel Xeon).", "G₀W₀ of the host in our DFT code (6 atoms): 42 s on 16 vCPUs (AMD EPYC).", "G₀W₀ of a doped supercell in our DFT code (66 atoms): 116 s on 16 vCPUs (Intel Xeon)."]}